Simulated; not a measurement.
{"formula": "SrCuCr2O8", "space_group": "P-1", "property": "phonon spectrum", "method": {"name": "harmonic phonons by finite displacements in r²SCAN", "program": "The DFT code for the forces and phonopy 4.13 for the interpolation, with our own scripts for the force constants and sums", "known_error": "In our tests of r²SCAN on magnetic insulators, mostly with a U, the highest optical frequency at Γ, without any longitudinal shift, was typically 1% from the measured one and at worst 35% (17 crystals), and the entropy, which lacks the spins' part, up to 22% too low (4)."}, "notes": ["The force constants are from frozen waves at 8 distinct wavevectors, on a superlattice that is at least 9 Å across.", "The LO–TO splitting is from Born charges and ε∞ found by perturbation theory with PBEsol+U, on the crystal as relaxed in PBEsol+U, with a U of 2.8 eV on Cr and 7 eV on Cu, so the longitudinal modes and the highest frequency are less sure than the rest.", "The optical frequencies at Γ are without the shift of the longitudinal modes.", "On a superlattice under 10 Å across the displacements may be off by 5% or more, since it has few of the long waves on which they rest.", "The sums over the modes are given whether or not the crystal survives to each temperature, and leave out anharmonicity, thermal expansion and the spins' part.", "An instability between the calculated wavevectors could be missed, as could a weak one to a uniform strain.", "The Debye temperature is that of a Debye spectrum with the same mean frequency, and can lie far from the usual one, which rests on the sound waves.", "The dispersion's lines are in the reciprocal axes of the conventional cell, and run from Γ up to the wave that doubles the primitive cell. A point with * is interpolated, which is least sure for the lowest branches, and can make a real mode imaginary. At ζ = 0 the longitudinal modes have their shift for that direction. On a superlattice under 10 Å across, a low mode with * can be off by half or more, as one was in our test of HfVGe.", "Wavevectors q are in the reciprocal axes of the conventional cell.", "The remaining notes are on the crystal's structure and ground state.", "r²SCAN can choose the wrong magnetic order, or give one to a crystal that really has none."], "caution": "The crystal's structure or ground state is in some doubt; see the notes after the results.", "structure": {"cell": {"a": 4.864, "b": 4.884, "c": 7.579, "alpha": 71.27, "beta": 87.77, "gamma": 62.12}, "sites": [["Sr", "1a", 0, 0, 0], ["Cu", "1f", 0.5, 0, 0.5], ["Cr", "2i", 0.2613, 0.4904, 0.7384], ["O", "2i", 0.0738, 0.4805, 0.3124], ["O", "2i", 0.2428, 0.8586, 0.6689], ["O", "2i", 0.3343, 0.3432, 0.9685], ["O", "2i", 0.4549, 0.7819, 0.3385]], "relaxed_in": "r²SCAN", "starting_structure": "a calculated one from the Alexandria database"}, "values": {"has_imaginary_modes": false, "highest_frequency_cm-1": 995, "optical_frequencies_at_gamma_cm-1": [67, 74, 103, 115, 118, 131, 140, 162, 164, 183, 194, 213, 247, 298, 308, 353, 371, 371, 390, 400, 401, 423, 430, 444, 466, 839, 858, 878, 886, 911, 937, 937, 952], "highest_longitudinal_frequency_at_gamma_cm-1": 995, "frequencies_at_zone_boundary_cm-1": {"q = (0, 1/2, 0)": [27, 65, 74, 83, 110, 115, 120, 138, 146, 153, 172, 190, 197, 204, 207, 222, 246, 296, 339, 352, 354, 393, 396, 402, 412, 443, 471, 478, 868, 875, 894, 907, 928, 936, 950, 961], "q = (1/2, 0, 1/2)": [37, 65, 70, 95, 100, 111, 118, 139, 145, 147, 164, 181, 184, 193, 196, 240, 250, 294, 339, 372, 376, 383, 394, 407, 417, 437, 452, 468, 848, 867, 893, 896, 911, 920, 970, 985], "q = (0, 0, 1/2)": [48, 52, 58, 69, 87, 89, 93, 110, 139, 144, 152, 162, 185, 192, 230, 251, 298, 306, 357, 365, 382, 386, 404, 411, 413, 423, 449, 468, 838, 861, 885, 886, 936, 936, 951, 976], "q = (1/2, 0, 0)": [53, 73, 77, 86, 93, 112, 124, 145, 155, 157, 165, 176, 180, 185, 195, 235, 242, 299, 350, 358, 380, 387, 391, 406, 418, 439, 443, 470, 848, 868, 893, 901, 915, 926, 963, 985], "q = (0, 1/2, 1/2)": [53, 72, 87, 95, 106, 121, 126, 140, 140, 153, 157, 180, 181, 194, 206, 224, 262, 296, 345, 350, 360, 389, 392, 400, 422, 435, 468, 480, 870, 881, 894, 918, 920, 934, 955, 957], "q = (1/2, 1/2, 1/2)": [59, 63, 81, 93, 100, 109, 112, 133, 147, 157, 164, 168, 180, 197, 205, 235, 251, 289, 338, 350, 380, 385, 397, 398, 423, 446, 466, 466, 868, 876, 886, 912, 918, 921, 962, 985], "q = (1/2, 1/2, 0)": [59, 62, 85, 96, 96, 122, 127, 132, 138, 151, 160, 175, 179, 191, 206, 232, 245, 294, 343, 364, 366, 380, 392, 402, 415, 451, 464, 469, 873, 878, 886, 914, 920, 923, 969, 975]}, "dispersion_cm-1": {"(ζ, 0, 0)": {"ζ = 0": [0, 0, 0, 67, 85, 115, 116, 118, 131, 153, 164, 182, 183, 194, 217, 248, 297, 309, 354, 371, 371, 390, 400, 401, 423, 430, 444, 470, 839, 858, 886, 890, 911, 937, 952, 989], "ζ = 1/4*": [44, 44, 65, 77, 82, 111, 115, 139, 147, 155, 164, 177, 182, 185, 207, 242, 271, 302, 351, 365, 379, 389, 390, 407, 421, 436, 441, 471, 844, 863, 889, 895, 911, 940, 951, 987], "ζ = 1/2": [53, 73, 77, 86, 93, 112, 124, 145, 155, 157, 165, 176, 180, 185, 195, 235, 242, 299, 350, 358, 380, 387, 391, 406, 418, 439, 443, 470, 848, 868, 893, 901, 915, 926, 963, 985]}, "(0, ζ, 0)": {"ζ = 0": [0, 0, 0, 69, 86, 103, 115, 128, 131, 143, 164, 174, 183, 194, 213, 266, 297, 309, 353, 371, 372, 390, 400, 401, 423, 430, 444, 466, 839, 872, 886, 904, 936, 937, 952, 957], "ζ = 1/4*": [49, 55, 67, 81, 87, 100, 118, 131, 145, 161, 164, 170, 177, 196, 221, 238, 277, 299, 353, 360, 365, 390, 399, 400, 413, 436, 460, 474, 853, 876, 888, 905, 934, 938, 946, 962], "ζ = 1/2": [27, 65, 74, 83, 110, 115, 120, 138, 146, 153, 172, 190, 197, 204, 207, 222, 246, 296, 339, 352, 354, 393, 396, 402, 412, 443, 471, 478, 868, 875, 894, 907, 928, 936, 950, 961]}, "(0, 0, ζ)": {"ζ = 0": [0, 0, 0, 71, 75, 106, 115, 131, 138, 140, 164, 164, 183, 194, 222, 248, 297, 310, 353, 371, 371, 390, 401, 405, 423, 430, 449, 466, 839, 861, 886, 887, 934, 937, 952, 969], "ζ = 1/4*": [27, 35, 46, 68, 72, 103, 109, 119, 137, 144, 157, 163, 187, 189, 226, 249, 297, 308, 355, 368, 376, 388, 402, 407, 418, 427, 449, 467, 839, 861, 885, 887, 935, 937, 951, 972], "ζ = 1/2": [48, 52, 58, 69, 87, 89, 93, 110, 139, 144, 152, 162, 185, 192, 230, 251, 298, 306, 357, 365, 382, 386, 404, 411, 413, 423, 449, 468, 838, 861, 885, 886, 936, 936, 951, 976]}}, "density_of_states": {"bin_width_cm-1": 50, "percent_of_modes": [2, 11, 12, 14, 5, 5, 2, 13, 9, 5, 0, 0, 0, 0, 0, 0, 1, 8, 8, 5]}, "mean_frequency_cm-1": 391, "mean_frequency_by_element_cm-1": {"Sr": 84, "Cu": 192, "Cr": 446, "O": 441}, "debye_temperature_of_the_mean_frequency_K": 751, "widest_gap_cm-1": 358, "branch_groups": [{"branches": 18, "range_cm-1": [0, 313], "kinetic_energy_percent": {"O": 52, "Sr": 17, "Cr": 17, "Cu": 15}}, {"branches": 10, "range_cm-1": [338, 480], "kinetic_energy_percent": {"O": 86, "Cr": 11}}, {"branches": 8, "range_cm-1": [838, 995], "kinetic_energy_percent": {"O": 76, "Cr": 24}}], "zero_point_energy_meV_per_atom": 72.8, "vibrational_free_energy_meV_per_atom": {"50 K": 72, "100 K": 70, "200 K": 59, "298 K": 40, "600 K": -53, "1000 K": -230}, "vibrational_entropy_J_per_K_mol_atoms": {"50 K": 2.2, "100 K": 6.8, "200 K": 15.2, "298 K": 21.9, "600 K": 36.3, "1000 K": 48.2}, "isochoric_heat_capacity_J_per_K_mol_atoms": {"50 K": 4.2, "100 K": 9.2, "200 K": 15.1, "298 K": 18.3, "600 K": 22.5, "1000 K": 24.0}, "isochoric_specific_heat_at_298_K_J_per_g_K": 0.572, "mean_on_site_force_constant_N_per_m": {"Sr": 47, "Cu": 184, "Cr": 974, "O": 265}, "rms_displacement_along_one_axis_at_298_K_Å": {"Sr": 0.138, "Cu": 0.098, "Cr": 0.086, "O": 0.115}, "rms_displacement_along_one_axis_at_0_K_Å": {"Sr": 0.052, "Cu": 0.044, "Cr": 0.04, "O": 0.064}, "rms_displacement_by_axis_at_298_K_Å": {"Sr": {"a": 0.129, "b": 0.124, "c": 0.156}, "Cu": {"a": 0.092, "b": 0.082, "c": 0.105}, "Cr": {"a": 0.084, "b": 0.08, "c": 0.089}, "O": {"a": 0.111, "b": 0.108, "c": 0.12}}}, "ground_state": {"method": "r²SCAN", "program": "dft", "energy_above_hull_meV_per_atom": 61, "magnetic_order": "ferromagnetic", "kind_of_order_is_decided_in_this_method": false}, "notes_on_the_results": {"notes": ["The zone's boundary is listed only where a wave doubles the cell. The softest mode there has 53% of its kinetic energy on Sr, 26% on O and 12% on Cu. Sr moves furthest.", "The forces are those of its calculated ferromagnetic order at 0 K.", "The remaining notes are on the crystal's structure and ground state.", "The crystal's relaxation began in space group R-3 with 12 atoms in the primitive cell, and didn't keep that symmetry.", "Without a U, the gap in r²SCAN of a compound with moments on an open d shell can be several times too narrow."]}, "run_times": {"this_property": ["r²SCAN single point, 178 runs (spin-polarised): from 31 s (12 atoms, 480 k-points) to 4.8 min (24 atoms, 240 k-points) on 16 vCPUs, summing to 6.7 h.", "PBEsol+U single point, 4 runs (12 atoms, spin-polarised): from 13 s (40 k-points, light settings) to 24 s (75 k-points) on 4 vCPUs (Intel Xeon), summing to 70 s.", "PBEsol+U single point (12 atoms, 288 k-points, spin-polarised): 19 s on 16 vCPUs (Intel Xeon).", "PBEsol+U search for the lowest filling of the orbitals, 2 runs (12 atoms, 18 k-points, spin-polarised, light settings): 10 to 20 s each on 4 vCPUs (Intel Xeon).", "PBEsol+U relaxation (12 atoms, 75 k-points, spin-polarised, 6 steps): 14 s on 16 vCPUs (Intel Xeon).", "PBEsol+U single point with band energies, 2 runs (12 atoms, 288 k-points, spin-polarised): 20 s (bands at 60 k-points) and 44 s (bands at 232 k-points) on 16 vCPUs (Intel Xeon).", "PBEsol+U DFPT permittivity and Born charges with their ground state (12 atoms, 108 k-points, further k-points of its own for the field's response, spin-polarised): 65 s on 16 vCPUs (Intel Xeon).", "phonopy, phonon spectrum and thermal properties from given force constants (12 atoms): 7 s on 4 vCPUs (AMD EPYC).", "phonopy, phonon density of states from given force constants (12 atoms): 4 s on 4 vCPUs (AMD EPYC).", "phonopy, phonon dispersion from given force constants (12 atoms): 2 s on 4 vCPUs (AMD EPYC).", "Together these used 108 vCPU-hours."]}}